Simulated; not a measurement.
{"material": "amorphous Hf₈₀Y₁₁Mg₉ oxide", "family": "amorphous high-κ oxides", "design": {"base": "Hf", "second": "Y", "second_percent": 11, "third": "Mg", "third_percent": 9, "fourth": null, "fourth_percent": 0, "nitrogen": 0}, "nominal_atomic_percent": {"Hf": 28.02, "Mg": 3.15, "O": 64.97, "Y": 3.85}, "method": "The learned potential PET-MAD-S 1.6 cooled 6 melts of about 100 atoms (starting temperature 4400 to 4500 K) at 96 to 99 K/ps, with its pressure corrected to DFT's, to 45% of their starting temperature, and then to 300 K in a few ps. r²SCAN+rVV10 then relaxed each glass's atoms and volume at 0 K. Springs kept the hot anions from pairing. So fast a quench leaves more disorder than a real glass has, and the composition may really crystallise or unmix. VASP then calculated the cells in r²SCAN+rVV10 at one k-point, without spin. A cell counts as relaxed if no force is over 0.15 eV/Å. A learned potential proposes how the ions follow a strain or a field, and directions in which it slides are pinned. That can leave one cell's modulus a fifth too high. The moduli are Voigt's averages, an upper bound. Neighbours are counted within 1.32 times the cation's usual distance to its three nearest anions, and their means are over the cations. The mean bond length averages each kind of bond's median. The formation energy is from the elements' crystals and molecules, whose runs had their own cutoff and k-meshes, with no correction. The electrons' responses are plain r²SCAN's. The spectrum is of independent electrons on a finer mesh, with the empty bands raised by HSE06's shift. Tauc's line is fitted where α is 30,000 to 200,000 per cm, and no gap is given where it ends well below the cells' lowest transitions. The index is at 633 nm, from ε∞ in a finite field, with that spectrum's dispersion.", "check_against_measurements": {"summary": "Against measurements on dense films and bulk glasses of oxides and oxynitrides, this method's mean error, and its root-mean-square error in a change, were: density 1% low and 5% (45 cases); Young's modulus 18% low and 21% (29 cases); index 1% high and 3% (34 cases); dielectric constant κ 3% low and 37% (76 cases); Tauc gap 13% low and 23% (31 cases, and 1 with no value). Over amorphous materials of all sorts, they were 1% high and 2% for 50 bond lengths, and 1% high and 13% for 53 coordination numbers. No formation energy or thermal conductivity was compared.", "properties": {"density": {"bar": "met", "least_change_taken_as_resolved": "12%"}, "Young's modulus": {"bar": "missed, with an error in a change of 21% (23% among films), against a bar of 11% and 64% for predicting no change", "least_change_taken_as_resolved": "26%"}, "refractive index": {"bar": "missed, with an error in a change of 4.1% among films, against a bar of 3.5% and 19% for predicting no change", "least_change_taken_as_resolved": "7%"}, "dielectric constant κ": {"bar": "missed, with an error in a change of 37% (45% among films), against a bar of 15% and 90% for predicting no change", "least_change_taken_as_resolved": "57%"}, "Tauc gap": {"bar": "missed, with an error in a change of 23%, against a bar of 9% and 39% for predicting no change", "least_change_taken_as_resolved": "26%"}, "mean bond length": {"bar": "missed, with an error in a change of 2.7% among films, against a bar of 2% and 22% for predicting no change", "least_change_taken_as_resolved": "4%"}, "mean coordination number": {"bar": "missed, with an error in a change of 13% (15% among films), against a bar of 10% and 69% for predicting no change", "least_change_taken_as_resolved": "17%"}}}, "density_g_per_cm3": {"mean": 8.51, "standard_error": 0.046, "cells": 6}, "youngs_modulus_gpa": {"mean": 129.259, "standard_error": 5.599, "cells": 6}, "refractive_index": {"mean": 2.033, "standard_error": 0.003, "cells": 4}, "static_dielectric_constant": {"mean": 17.365, "standard_error": 0.389, "cells": 4}, "tauc_gap_ev": {"mean": 5.555, "standard_error": 0.053, "cells": 4}, "mean_coordination": {"mean": 6.181, "standard_error": 0.042, "cells": 6}, "mean_bond_length_angstrom": {"mean": 2.118, "standard_error": 0.002, "cells": 6}, "formation_energy_ev_per_atom": {"mean": -3.698, "standard_error": 0.006, "cells": 6}, "reuss_lower_bound_on_youngs_modulus_gpa": 94.36, "neighbours": {"Hf": {"O": {"number": 6.196, "median_distance_angstrom": 2.096}}, "Mg": {"O": {"number": 5.167, "median_distance_angstrom": 2.032}}, "O": {"Hf": {"number": 2.669, "median_distance_angstrom": 2.096}, "Mg": {"number": 0.238, "median_distance_angstrom": 2.032}, "Y": {"number": 0.421, "median_distance_angstrom": 2.308}}, "Y": {"O": {"number": 6.833, "median_distance_angstrom": 2.308}}}, "spectrum": {"note": "Near and below the gap it includes the defect states that so fast a quench leaves.", "photon_energy_ev": [4.6, 5.1, 5.6, 6.1, 6.6, 7.1, 7.6, 8.1, 8.6], "epsilon_2": [0.0, 0.001, 0.059, 0.375, 1.267, 2.656, 4.194, 5.086, 5.412]}, "notes_on_the_results": {"remarks": ["HSE06's highest filled and lowest empty levels at Γ, which may be a defect's, lie 5.43, 5.19, 5.13, 5.48 eV apart in the cells. It puts the six levels on each side of the gap 1.10 eV further apart, on average, than r²SCAN does.", "Tauc's line is fitted to the cells' mean r²SCAN spectrum of independent electrons, raised by that much, where α is 30,000 to 200,000 cm⁻¹. α first reaches 10,000 cm⁻¹ at 5.70 eV and 100,000 cm⁻¹ at 6.40 eV.", "The cells' own indices are 2.025, 2.031, 2.041, 2.035, and those cells' mean density is 8.453 g/cm³."]}, "run_times": ["melt and quench on the learned potential PET-MAD-S 1.6 (with VASP's single points, to correct its pressure), 6 runs (100 atoms): 5,069 to 8,633 s each on 4 vCPUs (AMD EPYC).", "r²SCAN+rVV10 relaxation in VASP, 6 runs (100 atoms): 378 to 617 s each on 16 vCPUs (AMD EPYC, Intel Xeon).", "r²SCAN response to a field in VASP, 4 runs (100 atoms): 1,768 to 2,447 s each on 16 vCPUs (AMD EPYC, Intel Xeon).", "r²SCAN+rVV10 force constants in VASP, 4 runs (100 atoms): 611 to 1,098 s each on 16 vCPUs (AMD EPYC).", "r²SCAN+rVV10 elastic constants in VASP, 6 runs (100 atoms): 867 to 2,503 s each on 16 vCPUs (AMD EPYC, Intel Xeon).", "HSE06 levels in VASP, 4 runs (100 atoms): 309 to 402 s each on 16 vCPUs (AMD EPYC, Intel Xeon).", "r²SCAN optical spectrum in VASP, 4 runs (100 atoms): 569 to 1,016 s each on 16 vCPUs (AMD EPYC, Intel Xeon)."]}